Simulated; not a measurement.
{"formula": "Hf2NiZnN", "space_group": "P4/nmm", "property": "plasma frequency and Fermi velocity", "method": {"name": "r²SCAN", "program": "The DFT code and BoltzTraP2 26.3.1", "known_error": "In our tests on 28 metals, its plasma frequencies missed the measured ones by 13% in the median and were mostly too high, most of all in the magnets Fe and FeSn, at 1.7 and 2.6 times the measured."}, "notes": ["BoltzTraP2 interpolated the bands from 945 irreducible k-points. The sums over the Fermi surface are at 300 K, without spin–orbit coupling. The plasma frequency is Drude's, unscreened. All electrons are taken to have one mean free path λ, which isn't calculated. Correlations that make electrons heavier are left out."], "structure": {"origin_choice": 2, "cell": {"a": 3.417, "c": 11.783}, "sites": [["Hf", "2c", 0.25, 0.25, 0.2245], ["Hf", "2c", 0.25, 0.25, 0.5925], ["Ni", "2c", 0.25, 0.25, 0.8418], ["Zn", "2a", 0.75, 0.25, 0], ["N", "2c", 0.25, 0.25, 0.4086]], "relaxed_in": "r²SCAN", "starting_structure": "a calculated one from the Alexandria database"}, "values": {"plasma_frequency_eV": 4.73, "rms_fermi_velocity_1e5_m_per_s": 5.94, "resistivity_times_mean_free_path_1e-16_ohm_m2": 14.0, "lowest_plasma_frequency_eV": 1.41, "highest_plasma_frequency_eV": 5.71, "resistivity_times_mean_free_path_along_best_axis_1e-16_ohm_m2": 9.67, "resistivity_times_mean_free_path_along_worst_axis_1e-16_ohm_m2": 135}, "ground_state": {"method": "r²SCAN", "program": "dft", "energy_above_hull_meV_per_atom": 93, "magnetic_order": "none"}, "notes_on_the_results": {"notes": ["The plasma frequency is 5.71 eV in the ab plane and 1.41 along c, with a root mean square of 4.73. On their own k-mesh, these sums have 0.33 states per eV and atom at the Fermi level.", "The resistivity times λ is 9.67 × 10⁻¹⁶ Ω m² in the ab plane and 135 along c, with a harmonic mean of 14.0."]}, "run_times": {"this_property": ["r²SCAN single point with band energies (10 atoms, 324 k-points, bands at 70 k-points): 27 s on 4 vCPUs (Intel Xeon).", "r²SCAN single point with band energies, 6 runs (10 atoms, 324 k-points): from 11 s (bands at 162 k-points) to 35 s (bands at 945 k-points) on 16 vCPUs, summing to 1.9 min.", "BoltzTraP2, band interpolation and Boltzmann transport, 4 runs (10 atoms, 6 bands): from 5 s (162 irreducible k-points) to 10 s (945 irreducible k-points) on 4 vCPUs (Intel Xeon), summing to 28 s.", "Together these used 35 vCPU-minutes."]}}